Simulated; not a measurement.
{"formula": "Tl3Y2BiSe6", "space_group": "C2/m", "property": "effective masses", "method": {"name": "r²SCAN+rVV10 without spin–orbit coupling or phonons, as the bare bands' conductivity masses, averaged over each edge's carriers at 300 K", "program": "The DFT code and BoltzTraP2 26.3.1", "known_error": "Without spin–orbit coupling, masses in compounds of Tl, Pb, Bi, Po or At can be far off, and in our tests on two lead chalcogenides were about four times the measured ones or more."}, "notes": ["A carrier's mass is the harmonic mean over directions.", "The distance to the next band is the least at one k-point, among the states within 0.1 eV of the edge.", "Spin–orbit coupling on its heavy atoms can change the masses markedly.", "Coordinates of k are in the reciprocal axes of the conventional cell.", "The remaining notes are on the crystal's structure and ground state.", "Without spin–orbit coupling, the gap in r²SCAN+rVV10 of a compound of Pb, Bi or Po can be far wider than the real one, as it is in PbTe and Bi₂Te₃.", "With spin–orbit coupling a gap in r²SCAN+rVV10 is usually too narrow, so it needn't be nearer the real one than the gap without."], "values": {"electron_mass_mₑ": 0.26, "electron_masses_by_direction_mₑ": {"along [10−1]": 0.15, "at 6° from [101]": 0.4, "along b": 0.41}, "electron_density_of_states_mass_mₑ": 0.34, "effective_density_of_conduction_states_at_300_K_per_cm3": 5e+18, "conduction_bottom_at": "zone-boundary point k = (0, 1, 0)", "distance_to_the_next_conduction_band_eV": 0.74, "hole_mass_mₑ": 0.37, "hole_masses_by_direction_mₑ": {"at 5° from the normal to the ab plane": 0.24, "at 5° from a": 0.48, "along b": 0.52}, "hole_density_of_states_mass_mₑ": 0.38, "effective_density_of_valence_states_at_300_K_per_cm3": 6e+18, "valence_top_at": "zone-boundary point k = (0, 0, 0.5)", "distance_to_the_next_valence_band_eV": 1.06}, "structure": {"cell": {"a": 7.239, "b": 12.542, "c": 8.015, "beta": 107.5}, "sites": [["Tl", "2a", 0, 0, 0], ["Tl", "4g", 0, 0.3343, 0], ["Y", "4h", 0, 0.1668, 0.5], ["Bi", "2d", 0, 0.5, 0.5], ["Se", "4i", 0.229, 0, 0.7091], ["Se", "8j", 0.2402, 0.3297, 0.7097]], "relaxed_in": "r²SCAN+rVV10", "starting_structure": "a calculated one from the Alexandria database"}, "ground_state": {"method": "r²SCAN+rVV10", "program": "dft", "energy_above_hull_meV_per_atom": 2, "magnetic_order": "none"}, "run_times": {"this_property": ["r²SCAN+rVV10 single point with band energies, 6 runs (12 atoms, 30 k-points): from 11 s (bands at 264 k-points) to 30 s (bands at 256 k-points) on 16 vCPUs, summing to 2.1 min.", "BoltzTraP2, band interpolation and Boltzmann transport (12 atoms, 2 bands, 707 irreducible k-points): 31 s on 4 vCPUs (AMD EPYC).", "Together these used 36 vCPU-minutes."]}}